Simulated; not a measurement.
{"formula": "CuRhO2", "space_group": "R-3m", "property": "electronic permittivity and Born charges", "method": {"name": "HSE06 perturbation theory, with the ions held, on the structure from r²SCAN", "program": "dft", "known_error": "In our tests of HSE06 on 19 crystals without moments, the electronic permittivity was typically 2% from the measured one, and at worst 35% too low."}, "notes": ["The indices and the reflectance, at normal incidence, hold well below the gap and above the vibrations, and the polarisability is by Clausius and Mossotti's relation. A single permittivity is a mean over directions, and the single index and the reflectance follow from the mean electronic permittivity. The principal indices are listed lowest first, and the birefringence is their spread.", "Tensors have x along a and y in the plane of a and b, and a Born tensor is that of the atom at its site's listed position, with a row for each direction of the field.", "The structure's stability wasn't tested in HSE06.", "The remaining notes are on the crystal's structure and ground state.", "r²SCAN puts Cu's and Ag's filled d levels too high, so such a compound's gap is typically 0.8 to 1.5 eV too narrow, and can close."], "caution": "Some of these results are doubtful; see the notes after them.", "structure": {"cell": {"a": 3.085, "c": 17.023}, "sites": [["Cu", "3a", 0, 0, 0], ["Rh", "3b", 0, 0, 0.5], ["O", "6c", 0, 0, 0.1072]], "relaxed_in": "r²SCAN", "starting_structure": "a measured one from the Crystallography Open Database"}, "values": {"electronic_permittivity": 6.83, "refractive_index": 2.61, "principal_refractive_indices": [2.377, 2.723, 2.723], "birefringence": 0.346, "reflectance_below_the_gap": 0.199, "electronic_polarisability_Å3_per_formula_unit": 7.37, "electronic_permittivity_tensor": [[7.42, 0, 0], [0, 7.42, 0], [0, 0, 5.65]], "born_charges_e": [{"site": "Cu", "mean": 0.78, "tensor": [[0.39, 0, 0], [0, 0.39, 0], [0, 0, 1.57]]}, {"site": "Rh", "mean": 2.9, "tensor": [[3.66, 0, 0], [0, 3.66, 0], [0, 0, 1.37]]}, {"site": "O", "mean": -1.84, "tensor": [[-2.03, 0, 0], [0, -2.03, 0], [0, 0, -1.47]]}]}, "ground_state": {"method": "r²SCAN", "program": "dft", "energy_above_hull_meV_per_atom": 0, "magnetic_order": "none"}, "notes_on_the_results": {"notes": ["Where the gap without exact exchange is narrow or closed, as it is here, HSE06's electronic permittivity can be far off."]}, "run_times": {"this_property": ["HSE06 single point (4 atoms, 196 k-points): 12 s on 16 vCPUs (AMD EPYC).", "HSE06 DFPT permittivity and Born charges with their ground state (4 atoms, 196 k-points, 256-point k-mesh for the field's response in a reduced basis, 4×4×4 k-mesh for the exact exchange in that response): 5.8 min on 16 vCPUs (AMD EPYC).", "Together these used 96 vCPU-minutes."]}}